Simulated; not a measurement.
{"formula": "Na2Ca3NpS6", "space_group": "C2/m", "property": "refractive index and optical absorption", "method": {"name": "r²SCAN by independent particles, moved to HSE06's gap, without excitons, local fields, phonons or spin–orbit coupling", "program": "dft", "known_error": "We have no test on magnets, and in our tests on 54 other crystals with direct gaps over 1.2 eV, it missed the refractive index measured below the gap by 3% on average."}, "notes": ["In a magnet one shift for all transitions is crude, and those within an ion's own shell, which colour many such crystals, are missing. With Np, spin–orbit coupling could lower the edge by anything from almost nothing to about 1.2 eV, and no value from this spectrum is corrected for that. If p, d or f levels of Np form a band edge, spin–orbit coupling mixes them, which can brighten a weak or forbidden transition, though not one that parity forbids, and can shrink the spread between polarisations. r²SCAN misplaces the f levels of Np, so the transitions from or to them are unreliable.", "Spin–orbit coupling, which is left out, splits a partly filled f shell, and may change the gap and this spectrum markedly.", "The onsets share the error of HSE06's gap. We have no test on such magnets, and in our tests on four magnetic dioxides of actinides HSE06 missed the measured gap by 0.3 eV on average.", "The remaining notes are on the crystal's structure and ground state.", "A partly filled 5f shell has several states in r²SCAN, and a calculation can end in one that is up to 0.1 eV per atom above the lowest, with another gap and another ranking of the magnetic orders.", "The ground state's moments on neptunium are the spins alone, without the orbital moments that spin–orbit coupling brings. The real moments on neptunium, and their order, may be quite different, or they may vanish.", "r²SCAN puts the filled 5f levels of neptunium too high and the empty ones too low, so the real gap may be much wider than r²SCAN's.", "r²SCAN can choose the wrong magnetic order, or give one to a crystal that really has none."], "values": {"refractive_index_at_long_wavelengths": 2.15, "electronic_permittivity": 4.63, "refractive_index_at_589_nm": 2.24, "refractive_index_at_589_nm_by_polarisation": {"along b": 2.21, "at 9° from a": 2.23, "nearly perpendicular to the ab plane": 2.29}, "birefringence_at_long_wavelengths": 0.055, "birefringence_at_589_nm": 0.072, "abbe_number": 15, "onset_of_direct_absorption_at_1_per_μm_eV": 2.97, "onset_above_band_gap_eV": 0.14, "onset_of_direct_absorption_at_10_per_μm_eV": 3.62, "direct_absorption_at_589_nm_per_μm": 0, "efficiency_of_an_ideal_solar_cell_0.5_μm_thick_by_direct_absorption_percent": 3.6}, "structure": {"cell": {"a": 6.979, "b": 12.061, "c": 6.915, "beta": 109.65}, "sites": [["Na", "4g", 0, 0.1656, 0], ["Ca", "2c", 0, 0, 0.5], ["Ca", "4h", 0, 0.3294, 0.5], ["Np", "2b", 0, 0.5, 0], ["S", "4i", 0.2687, 0, 0.2456], ["S", "8j", 0.2414, 0.3418, 0.25]], "relaxed_in": "r²SCAN", "starting_structure": "a calculated one from the Alexandria database"}, "ground_state": {"method": "r²SCAN", "program": "dft", "energy_above_hull_meV_per_atom": 13, "magnetic_order": "antiferromagnetic"}, "notes_on_the_results": {"notes": ["Every transition is moved up by 1.33 eV, which makes the least direct gap 2.93 eV, as in HSE06. The band gap in HSE06 is 2.83 eV, and without phonons nothing is absorbed between the two.", "The transition across r²SCAN's least direct gap is forbidden or nearly so: its Kane energy 2|p|²/m is under 0.01 eV. No transition at that point up to 3.0 eV higher has a mean Kane energy of 1 eV.", "Some polarisation reaches 1 per μm at 2.95 eV, and at 3.51 eV all of them do, a spread of 0.56 eV. The first polarisation lies at 52° from c and the last at 40° from a, 62° apart. In between, the strongest absorption falls back to 0.53 per μm, at 3.27 eV.", "Up to 10 eV, the mean ε₂, smoothed by 0.1 eV, has peaks of 0.24 at 3.1 eV, 1.8 at 3.8 eV and 6.8 at 8.2 eV.", "Sunlight (AM1.5G) offers 2.9 mA/cm² above the band gap of 2.83 eV, of which a film 500 nm thick on a mirror, with no reflection at its front, absorbs 1.6 by direct transitions. With only the radiative loss of a perfect absorber with that gap, a film's efficiency would be 3.6%."]}, "run_times": {"this_property": ["HSE06 single point with band energies, 2 runs (24 atoms, 18 k-points, bands at 8 k-points, spin-polarised): 9.4 to 10 min each on 32 vCPUs (Intel Xeon).", "PBEsol+U single point, 2 runs (24 atoms, 8 k-points, spin-polarised): 28 s to 5.7 min each on 4 vCPUs (Intel Xeon).", "PBEsol+U search for the lowest filling of the orbitals (24 atoms, 8 k-points, spin-polarised, light settings): 5.8 min on 4 vCPUs (Intel Xeon).", "r²SCAN single point with independent-particle optics, 2 runs (24 atoms, 80 k-points, spin-polarised): 3.7 min (1 k-point for the optics, 95 empty bands) and 48 min (156 empty bands, k·p interpolation between the k-points) on 16 vCPUs (Intel Xeon).", "Together these used 25 vCPU-hours."]}}